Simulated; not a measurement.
{"formula": "MnIrTe4", "space_group": "P2/m", "property": "band gap", "method": {"name": "HSE06, without phonons or spin–orbit coupling", "program": "dft", "known_error": "In our tests HSE06 left no gap in two magnets that are measured to have one of about 1 eV or more."}, "notes": ["The calculation keeps the crystal's symmetry, so it could miss a gap that needs orbitals or charges to order, or atoms to pair.", "The remaining notes are on the crystal's structure and ground state.", "r²SCAN+rVV10 can give a metal moments that are too large, or that the real one lacks, and can choose the wrong order."], "structure": {"cell": {"a": 5.558, "b": 3.984, "c": 6.875, "beta": 90.74}, "sites": [["Mn", "1a", 0, 0, 0], ["Ir", "1f", 0, 0.5, 0.5], ["Te", "2m", 0.2536, 0, 0.3483], ["Te", "2n", 0.2519, 0.5, 0.8306]], "relaxed_in": "r²SCAN+rVV10", "starting_structure": "a calculated one from the Alexandria database"}, "values": {"band_gap_eV": 0.0}, "ground_state": {"method": "r²SCAN+rVV10", "program": "dft", "energy_above_hull_meV_per_atom": 40, "band_gap_eV": 0.0, "band_gap_with_spin_orbit_eV": 0.0, "magnetic_order": "antiferromagnetic"}, "run_times": {"this_property": ["HSE06 single point with band energies (12 atoms, 70 k-points, bands at 11 k-points, spin-polarised): 83 s on 16 vCPUs (AMD EPYC).", "HSE06 single point with band energies (12 atoms, 70 k-points, bands at 11 k-points, spin-polarised): 52 s on 32 vCPUs (AMD EPYC).", "PBEsol+U single point, 2 runs (12 atoms, 12 k-points, spin-polarised): 7 to 8 s each on 4 vCPUs (AMD EPYC).", "PBEsol+U search for the lowest filling of the orbitals (12 atoms, 12 k-points, spin-polarised, light settings): 10 s on 4 vCPUs (AMD EPYC).", "Together these used 52 vCPU-minutes."]}}